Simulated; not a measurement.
{"formula": "AmSiBO5", "space_group": "P3_1", "property": "relaxed structure and formation energy", "method": {"name": "r²SCAN", "program": "dft", "known_error": "On compounds of Pa to Cm in our tests, with or without rVV10, it missed over 50 measured formation enthalpies by 0.07 to 0.08 eV per atom and 147 volumes by 2.2% on average."}, "notes": ["DFT took every step of the relaxation. No distortion of lower symmetry was looked for, except any that an order of spins or orbitals brings, so the crystal may be unstable against one.", "The values with spin–orbit coupling rest on a further run, with no atom moved and the spins started along c. All the others leave it out. With Pa to Cm we haven't tested the coupling's effect on the formation energy against measurement, and it can differ much between functionals and between programs.", "The hull is built from a list of measured and predicted phases of these elements, in the same method. Most of those were relaxed by a learned potential and then loosely by DFT, which in a few left the potential's cell as it was.", "In our tests the cohesive energies of Th to Cm missed by up to 1 eV per atom.", "The density takes Am's mass number as 243.", "A label such as O1 counts that element's sites, in the structure's order.", "Nearly all the compounds of Am from which the hull is built are copies of like elements' compounds, so a missing competing phase is likelier than usual.", "A partly filled 5f shell has several states in r²SCAN, and a calculation can end in one that is up to 0.1 eV per atom above the lowest, with another gap and another ranking of the magnetic orders. In our tests against measurement, r²SCAN bound trivalent americium too weakly, by about 0.8 eV for each Am atom, and tetravalent by 0.4. So it can make americium divalent where it really isn't.", "The moments on americium are the spins alone, without the orbital moment. In trivalent americium, the usual kind, the orbital moment cancels the spin, so americium may really have no moment.", "Americium has no stable isotope, so this crystal is radioactive.", "With spin–orbit coupling a gap in r²SCAN is usually too narrow, so it needn't be nearer the real one than the gap without.", "r²SCAN can choose the wrong magnetic order, or give one to a crystal that really has none."], "caution": "Some of these results are doubtful; see the notes after them.", "values": {"formation_energy_eV_per_atom": -3.036, "energy_above_hull_meV_per_atom": 0, "cohesive_energy_eV_per_atom": 6.46, "band_gap_eV": 0.7, "gap_is_direct": false, "least_direct_gap_eV": 0.72, "density_g_per_cm3": 6.77, "volume_Å3_per_atom": 11.09, "magnetic_order": "ferromagnetic", "kind_of_order_is_decided_in_this_method": true, "net_moment_μB_per_formula_unit": 6.0, "formation_energy_with_spin_orbit_eV_per_atom": -3.054, "band_gap_with_spin_orbit_eV": 0.58, "dimensions_of_bonding": 3, "is_polar": true, "nearest_neighbours_Å": {"B–O": 1.44, "Si–O": 1.6, "Am–O": 2.32}, "neighbours": {"Am": "9 O at 2.32 to 2.76 Å [1 more O at 3.32 Å]", "Si": "4 O at 1.60 to 1.66 Å [SiO₄ tetrahedron, angles 101 to 120°]", "B": "4 O at 1.44 to 1.50 Å", "O1": "2 B at 1.44 and 1.45 Å (126° apart) and 1 Am at 2.50 Å", "O2 and O4": "1 B at 1.49 to 1.50 Å, 1 Si at 1.65 to 1.66 Å (B–O–Si 124 to 125°) and 2 Am at 2.57 to 2.76 Å", "O3 and O5": "1 Si at 1.60 to 1.61 Å and 2 Am at 2.32 to 2.58 Å"}, "shortest_distances_of_other_pairs_Å": {"Am–Si": 3.32}, "lowest_mixture_of_other_formulas": [{"formula": "AmBO3", "space_group": "Cmcm", "share_of_atoms": 0.625, "formation_energy_eV_per_atom": -3.038, "structure_is_by_analogy": true}, {"formula": "SiO2", "space_group": "P3_221", "share_of_atoms": 0.375, "formation_energy_eV_per_atom": -3.021, "structure_is_from": "the Materials Project"}], "energy_above_that_mixture_meV_per_atom": -4}, "structure": {"cell": {"a": 6.776, "c": 6.696}, "sites": [["Am", "3a", 0.0022, 0.4084, 0], ["Si", "3a", 0.0011, 0.4198, 0.4962], ["B", "3a", 0.1161, 0.1026, 0.3537], ["O", "3a", 0.0581, 0.0039, 0.551], ["O", "3a", 0.1405, 0.3354, 0.3475], ["O", "3a", 0.1532, 0.6067, 0.6612], ["O", "3a", 0.3524, 0.1575, 0.3032], ["O", "3a", 0.524, 0.3838, 0.6701]], "relaxed_in": "r²SCAN", "before_relaxation": {"source": "a guess, made by putting other elements into another crystal's structure, with its cell estimated from like compounds, by learned potentials and a fit to DFT's volumes", "space_group": "P3_1", "cell": {"a": 6.817, "c": 6.643}, "sites": [["Am", "3a", 0.0006, 0.4118, 0], ["Si", "3a", 0.0022, 0.4188, 0.4991], ["B", "3a", 0.1177, 0.1009, 0.3667], ["O", "3a", 0.0681, 0.0144, 0.5703], ["O", "3a", 0.1404, 0.3314, 0.3515], ["O", "3a", 0.1527, 0.6084, 0.6632], ["O", "3a", 0.352, 0.153, 0.3141], ["O", "3a", 0.5308, 0.3905, 0.6697]]}}, "notes_on_the_results": {"notes": ["One compound that might be among its lowest competing phases, Am₃Si₂O₇(BO₃) (structure by analogy, space group Pbca, with 128 atoms in its primitive cell), went uncalculated, so the energy above the hull may be too low.", "Through its 9 O, Am shares edges with 4 Am, 2 Si and 2 B, and corners with 4 Si and 2 B. Through its 4 O, Si shares edges with 2 Am, and corners with 4 Am and 2 B. Through its 4 O, B shares edges with 2 Am, and corners with 2 Am, 2 Si and 2 B (B–O–B 126°).", "The formation energy is relative to distorted double hcp Am (antiferromagnetic in r²SCAN, unlike the real metal), diamond Si, α-rhombohedral B and O₂ molecules.", "Another structure of this formula, one built by analogy with a form of LaSiBO₅, in space group P3_121, lies 2 meV per atom above the crystal, which counts as a tie, and has nearly the same volume.", "The relaxed crystal is itself among the listed phases, one built by analogy with a form of CeSiBO₅.", "The band gap is indirect, from a point near k = (0, 0, 0.11) to A. Both edges of the gap belong to the majority spin. The least direct gap within one spin lies at a point near k = (0, 0, 0.25). r²SCAN puts the filled 5f levels of americium too high and the empty ones too low, so the real gap may be much wider than r²SCAN's, as it was by 1.5 to 2 eV in our tests of three dioxides. Here k is in the reciprocal axes of the conventional cell.", "Spin–orbit coupling changes the gap by at most a third, and on average narrows the direct gaps by under a third of the least one, so the bands are taken not to be inverted by it."]}, "run_times": {"relaxation_and_ground_state": ["r²SCAN single point, 16 runs (spin-polarised): from 20 s (24 atoms, 96 k-points, light settings) to 6.6 min (48 atoms, 90 k-points) on 16 vCPUs, summing to 23 min.", "r²SCAN relaxation (24 atoms, 81 k-points, spin-polarised, 8 steps): 3.6 min on 16 vCPUs (Intel Xeon).", "r²SCAN single point with band energies, 3 runs (24 atoms, spin-polarised): from 29 s (4×4×4 k-mesh, bands at 17 k-points) to 1.8 min (180 k-points, bands at 94 k-points) on 16 vCPUs (Intel Xeon), summing to 3.3 min.", "r²SCAN+SOC single point with band energies, 2 runs (24 atoms, 4×4×4 k-mesh): 4.1 min (bands at 17 k-points) and 18 min (with a search for the band edges over many further k-points) on 16 vCPUs (Intel Xeon).", "Together these used 14 vCPU-hours."]}}